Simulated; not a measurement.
{"formula": "Ca2VO3", "space_group": "Immm", "property": "refractive index and optical absorption", "method": {"name": "r²SCAN+U by independent particles, moved to HSE06's gap, without excitons, local fields, phonons or spin–orbit coupling", "program": "dft", "known_error": "We have no test on magnets, and in our tests on 54 other crystals with direct gaps over 1.2 eV, it missed the refractive index measured below the gap by 3% on average."}, "notes": ["In a magnet one shift for all transitions is crude, and those within an ion's own shell, which colour many such crystals, are missing.", "The onsets share the error of HSE06's gap. In our tests on seven magnetic oxides of Ti or V, HSE06's gap was 0.9 to 2.2 eV wider than the measured one.", "The remaining notes are on the crystal's structure and ground state.", "In our tests on oxides, the gap in r²SCAN with a U missed measured ones by 0.5 eV on average, and was about as often too wide as too narrow.", "r²SCAN+U can choose the wrong magnetic order, or give one to a crystal that really has none."], "caution": "The crystal's structure or ground state is in some doubt; see the notes after the results.", "values": {"refractive_index_at_long_wavelengths": 2.01, "electronic_permittivity": 4.03, "refractive_index_at_589_nm": 2.06, "refractive_index_at_589_nm_by_polarisation": {"along a": 2.06, "along b": 2.06, "along c": 2.07}, "birefringence_at_long_wavelengths": 0.015, "birefringence_at_589_nm": 0.018, "abbe_number": 23, "onset_of_direct_absorption_at_1_per_μm_eV": 4.07, "onset_above_band_gap_eV": 0.47, "onset_of_direct_absorption_at_10_per_μm_eV": 4.23, "direct_absorption_at_589_nm_per_μm": 0, "efficiency_of_an_ideal_solar_cell_0.5_μm_thick_by_direct_absorption_percent": 0.0}, "structure": {"cell": {"a": 3.27, "b": 4.639, "c": 9.769}, "sites": [["Ca", "4i", 0, 0, 0.3341], ["V", "2a", 0, 0, 0], ["O", "2d", 0.5, 0, 0.5], ["O", "4j", 0.5, 0, 0.1542]], "relaxed_in": "r²SCAN+U (U = 1 eV on V)", "starting_structure": "a calculated one from the Alexandria database"}, "ground_state": {"method": "r²SCAN+U", "program": "dft", "energy_above_hull_meV_per_atom": 42, "magnetic_order": "antiferromagnetic"}, "notes_on_the_results": {"notes": ["Every transition is moved up by 0.83 eV, which makes the least direct gap 3.72 eV, as in HSE06. The band gap in HSE06 is 3.60 eV, and without phonons nothing is absorbed between the two.", "The transition across r²SCAN+U's least direct gap is forbidden or nearly so: its Kane energy 2|p|²/m is under 0.01 eV. The first transition at that point whose mean Kane energy is 1 eV or more lies 2.86 eV higher.", "Direct absorption that is under 1 per μm, but can still matter in a thick piece, begins at the least direct gap of 3.72 eV.", "The polarisations' onsets lie close together: their spread, from where one reaches 1 per μm to where all do, is 0.06 eV.", "Up to 11 eV, the mean ε₂, smoothed, has peaks of 3.7 at 4.6 eV and 5.4 at 8.4 eV.", "The remaining notes are on the crystal's structure and ground state.", "The lowest calculated mixture of competing phases rests on the fitted energy of V, with which that metal's compounds are usually off by 0.1 eV for each of its atoms, and seldom by over 0.3. Alloys and other metal-rich compounds of V are left out in r²SCAN+U, and one of them might lower the mixture."]}, "run_times": {"this_property": ["HSE06 single point with band energies (12 atoms, 60 k-points, bands at 4 k-points, spin-polarised): 25 s on 16 vCPUs (AMD EPYC).", "r²SCAN+U single point with independent-particle optics, 2 runs (12 atoms, 256 k-points, spin-polarised): 26 s (1 k-point for the optics, 49 empty bands) and 4.8 min (64 empty bands) on 16 vCPUs (AMD EPYC).", "Together these used 90 vCPU-minutes."]}}